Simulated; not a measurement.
{"series": "The ions of La(NH2)ₙ, in the gas", "what_changes": "the number of NH2 ligands, n", "about": "These values are gathered from the members' own records, and the series may have further members that aren't given here. A pair of members is compared in the methods that have both. The methods disagree on it if two put it in opposite orders, each by more than any stated margin, and it's otherwise too close to tell if one is within that margin. Signs are counted likewise. A percentage is null where the mean size is within the margin. Agreement between methods doesn't show that they're right.", "quantities": [{"quantity": "the vertical ionisation energy, in eV", "methods_and_checks": ["Single points in PySCF, in a triple-zeta basis with diffuse functions (quadruple zeta for CCSD(T)), on ωB97X-D3(BJ) structures, with a shared spin–orbit shift and, unless the value is vertical, zero-point energy. A member may never have been made. The check that follows covers only the members that are marked as within it. On 24 measured vertical ionisation energies of transition metals' compounds (d⁰ and d¹⁰ halides and oxides, metallocenes and two carbonyls), ωB97M-V is off by a mean of 0.22 eV (2.3%), which passes the limit of 5% that was set beforehand, as do its trends."], "members": [{"member": "La(NH2)", "note": "The lowest state of La(NH2)⁺ at the neutral's structure differs from the neutral's by more than one electron's orbital, so a spectrum's first strong band may be another's.", "ωB97M-V": 5.3, "PBE0-D3(BJ)": 5.25, "r²SCAN-D4": 5.22, "B2GP-PLYP-D3(BJ)": 5.38, "CCSD(T)": 5.49}, {"member": "La(NH2)2", "ωB97M-V": 4.89, "PBE0-D3(BJ)": 5.0, "r²SCAN-D4": 4.93, "B2GP-PLYP-D3(BJ)": 4.99, "CCSD(T)": 5.01}, {"member": "La(NH2)3", "ωB97M-V": 8.41, "PBE0-D3(BJ)": 7.75, "r²SCAN-D4": 7.42, "B2GP-PLYP-D3(BJ)": 8.11, "CCSD(T)": 8.34}], "agreement": {"margin": 0.05, "all methods": {"on_each_member's_sign": {"agree": 3, "disagree": 0}, "on_each_pair's_order": {"agree": 3, "disagree": 0}}, "PBE0-D3(BJ) against ωB97M-V": {"on_each_member's_sign": {"agree": 3, "disagree": 0}, "on_each_pair's_order": {"agree": 3, "disagree": 0}, "mean_difference": -0.2, "mean_absolute_difference_as_percent_of_the_mean_size": 4.4, "mean_absolute_difference_in_changes_between_members_as_percent_of_their_mean_size": 21.9}, "r²SCAN-D4 against ωB97M-V": {"on_each_member's_sign": {"agree": 3, "disagree": 0}, "on_each_pair's_order": {"agree": 3, "disagree": 0}, "mean_difference": -0.343, "mean_absolute_difference_as_percent_of_the_mean_size": 6.0, "mean_absolute_difference_in_changes_between_members_as_percent_of_their_mean_size": 29.3}, "B2GP-PLYP-D3(BJ) against ωB97M-V": {"on_each_member's_sign": {"agree": 3, "disagree": 0}, "on_each_pair's_order": {"agree": 3, "disagree": 0}, "mean_difference": -0.04, "mean_absolute_difference_as_percent_of_the_mean_size": 2.6, "mean_absolute_difference_in_changes_between_members_as_percent_of_their_mean_size": 11.4}, "CCSD(T) against ωB97M-V": {"on_each_member's_sign": {"agree": 3, "disagree": 0}, "on_each_pair's_order": {"agree": 3, "disagree": 0}, "mean_difference": 0.08, "mean_absolute_difference_as_percent_of_the_mean_size": 2.0, "mean_absolute_difference_in_changes_between_members_as_percent_of_their_mean_size": 7.4}}}, {"quantity": "the adiabatic ionisation energy, in eV", "methods_and_checks": ["Single points in PySCF, in a triple-zeta basis with diffuse functions (quadruple zeta for CCSD(T)), on ωB97X-D3(BJ) structures, with a shared spin–orbit shift and, unless the value is vertical, zero-point energy. A member may never have been made. Each ion has the lowest form that any start reached. Other isomers weren't searched for, and may lie lower. The check that follows covers only the members that are marked as within it. On 23 measured adiabatic ionisation energies of transition metals' compounds (small oxides, carbonyls, Cp compounds and three monofluorides), ωB97M-V is off by a mean of 0.22 eV (2.9%), which passes the limit of 5% that was set beforehand, as do its trends."], "members": [{"member": "La(NH2)", "ωB97M-V": 5.28, "PBE0-D3(BJ)": 5.22, "r²SCAN-D4": 5.19, "B2GP-PLYP-D3(BJ)": 5.35, "CCSD(T)": 5.46}, {"member": "La(NH2)2", "ωB97M-V": 4.77, "PBE0-D3(BJ)": 4.86, "r²SCAN-D4": 4.8, "B2GP-PLYP-D3(BJ)": 4.89, "CCSD(T)": 4.89}, {"member": "La(NH2)3", "ωB97M-V": 7.63, "PBE0-D3(BJ)": 7.38, "r²SCAN-D4": 7.22, "B2GP-PLYP-D3(BJ)": 7.59, "CCSD(T)": 7.67}], "agreement": {"margin": 0.05, "all methods": {"on_each_member's_sign": {"agree": 3, "disagree": 0}, "on_each_pair's_order": {"agree": 3, "disagree": 0}}, "PBE0-D3(BJ) against ωB97M-V": {"on_each_member's_sign": {"agree": 3, "disagree": 0}, "on_each_pair's_order": {"agree": 3, "disagree": 0}, "mean_difference": -0.0733, "mean_absolute_difference_as_percent_of_the_mean_size": 2.3, "mean_absolute_difference_in_changes_between_members_as_percent_of_their_mean_size": 11.9}, "r²SCAN-D4 against ωB97M-V": {"on_each_member's_sign": {"agree": 3, "disagree": 0}, "on_each_pair's_order": {"agree": 3, "disagree": 0}, "mean_difference": -0.157, "mean_absolute_difference_as_percent_of_the_mean_size": 3.0, "mean_absolute_difference_in_changes_between_members_as_percent_of_their_mean_size": 15.4}, "B2GP-PLYP-D3(BJ) against ωB97M-V": {"on_each_member's_sign": {"agree": 3, "disagree": 0}, "on_each_pair's_order": {"agree": 3, "disagree": 0}, "mean_difference": 0.05, "mean_absolute_difference_as_percent_of_the_mean_size": 1.3, "mean_absolute_difference_in_changes_between_members_as_percent_of_their_mean_size": 5.6}, "CCSD(T) against ωB97M-V": {"on_each_member's_sign": {"agree": 3, "disagree": 0}, "on_each_pair's_order": {"agree": 3, "disagree": 0}, "mean_difference": 0.113, "mean_absolute_difference_as_percent_of_the_mean_size": 1.9, "mean_absolute_difference_in_changes_between_members_as_percent_of_their_mean_size": 4.9}}}, {"quantity": "the adiabatic electron affinity, in eV", "methods_and_checks": ["Single points in PySCF, in a triple-zeta basis with diffuse functions (quadruple zeta for CCSD(T)), on ωB97X-D3(BJ) structures, with a shared spin–orbit shift and, unless the value is vertical, zero-point energy. A member may never have been made. Each ion has the lowest form that any start reached. Other isomers weren't searched for, and may lie lower. The check that follows covers only the members that are marked as within it. On 36 measured adiabatic electron affinities of transition metals' compounds (mostly oxides and carbonyls, with only two halides), ωB97M-V is off by a mean of 0.20 eV (9.8%), which passes the limit of 12% that was set beforehand, as do its trends."], "members": [{"member": "La(NH2)", "note": "In the reference determinant of B2GP-PLYP-D3(BJ), La(NH2)⁻ is a mixture of spins (⟨S²⟩ is 0.92, against 0.75 for a pure doublet), which makes B2GP-PLYP-D3(BJ) less sure.", "ωB97M-V": 0.36, "PBE0-D3(BJ)": 0.51, "r²SCAN-D4": 0.51, "B2GP-PLYP-D3(BJ)": 0.37, "CCSD(T)": 0.49}, {"member": "La(NH2)2", "ωB97M-V": 0.64, "PBE0-D3(BJ)": 0.56, "r²SCAN-D4": 0.46, "B2GP-PLYP-D3(BJ)": 0.64, "CCSD(T)": 0.81}, {"member": "La(NH2)3", "ωB97M-V": 0.13, "PBE0-D3(BJ)": 0.27, "r²SCAN-D4": 0.28, "B2GP-PLYP-D3(BJ)": 0.26, "CCSD(T)": 0.32}], "agreement": {"margin": 0.05, "all methods": {"on_each_member's_sign": {"agree": 3, "disagree": 0}, "on_each_pair's_order": {"agree": 2, "disagree": 0, "too_close_to_tell": 1}}, "PBE0-D3(BJ) against ωB97M-V": {"on_each_member's_sign": {"agree": 3, "disagree": 0}, "on_each_pair's_order": {"agree": 2, "disagree": 0, "too_close_to_tell": 1}, "mean_difference": 0.07, "mean_absolute_difference_as_percent_of_the_mean_size": 32.7, "mean_absolute_difference_in_changes_between_members_as_percent_of_their_mean_size": 45.1}, "r²SCAN-D4 against ωB97M-V": {"on_each_member's_sign": {"agree": 3, "disagree": 0}, "on_each_pair's_order": {"agree": 2, "disagree": 0, "too_close_to_tell": 1}, "mean_difference": 0.04, "mean_absolute_difference_as_percent_of_the_mean_size": 42.5, "mean_absolute_difference_in_changes_between_members_as_percent_of_their_mean_size": 64.7}, "B2GP-PLYP-D3(BJ) against ωB97M-V": {"on_each_member's_sign": {"agree": 3, "disagree": 0}, "on_each_pair's_order": {"agree": 3, "disagree": 0}, "mean_difference": 0.0467, "mean_absolute_difference_as_percent_of_the_mean_size": 12.4, "mean_absolute_difference_in_changes_between_members_as_percent_of_their_mean_size": 25.5}, "CCSD(T) against ωB97M-V": {"on_each_member's_sign": {"agree": 3, "disagree": 0}, "on_each_pair's_order": {"agree": 3, "disagree": 0}, "mean_difference": 0.163, "mean_absolute_difference_as_percent_of_the_mean_size": 43.4, "mean_absolute_difference_in_changes_between_members_as_percent_of_their_mean_size": 11.8}}}, {"quantity": "the peak of the total cross section for ionisation by electrons, in Å²", "methods_and_checks": ["The binary-encounter-Bethe (BEB) model, on PySCF's Hartree–Fock orbitals with its threshold moved to DFT's ionisation energy, or on G₀W₀'s levels from ωB97X-D3(BJ). Both have core potentials beyond Ne. On 1 measured peak cross section of a transition metal's compound, BEB on Hartree–Fock's levels is off by 0.30 Å² (2.0%), but that is too few to judge."], "members": [{"member": "La(NH2)", "BEB on Hartree–Fock's levels": 11.1, "BEB on G₀W₀'s levels": 11.7}, {"member": "La(NH2)2", "BEB on Hartree–Fock's levels": 12.1, "BEB on G₀W₀'s levels": 13.5}, {"member": "La(NH2)3", "BEB on Hartree–Fock's levels": 13.8, "BEB on G₀W₀'s levels": 15.7}], "agreement": {"BEB on G₀W₀'s levels against BEB on Hartree–Fock's levels": {"on_each_member's_sign": {"agree": 3, "disagree": 0}, "on_each_pair's_order": {"agree": 3, "disagree": 0}, "mean_difference": 1.3, "mean_absolute_difference_as_percent_of_the_mean_size": 10.5, "mean_absolute_difference_in_changes_between_members_as_percent_of_their_mean_size": 48.1}}}, {"quantity": "the mean static electronic polarisability, in Å³", "methods_and_checks": ["ωB97M-V without its VV10 term, in PySCF, with all electrons in x2c-TZVPPall and diffuse functions. The polarisability is the electronic part alone, from the dipole in small static fields. The check that follows covers only the members that are marked as within it. On 16 measured polarisabilities (of hydrides, halides, three metallocenes and OsO4), ωB97M-V is off by a mean of 0.31 Å³ (3.6%), which passes the limit of 6% that was set beforehand, as do its trends."], "members": [{"member": "La(NH2)", "ωB97M-V": 28.9}, {"member": "La(NH2)2", "ωB97M-V": 28.2}, {"member": "La(NH2)3", "ωB97M-V": 11.9}]}]}